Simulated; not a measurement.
{"formula": "BaSn2O3", "space_group": "C2/c", "property": "point defect", "of": {"defect": "Sb on Sn's site"}, "method": {"name": "r²SCAN supercell at one k-point, searched from several starting structures in PBEsol, relaxed in VASP, given its energies by single points in our DFT code, corrected for its size, and set against HSE06's band edges", "program": "VASP 6.6.1 for the supercells' structures, with our DFT code for their energies, our DFT code for the band edges and the permittivity, and pydefect 0.10.1 for the correction", "known_error": "Twenty donors' levels were 0.15 eV from measured ones on average, but the seven deeper than 0.1 eV were 0.4 off and the worst 1.4; formation energies were 0.5 eV off for Schottky and Frenkel pairs, nearly all in halides, and a like calculation of neutral oxygen vacancies was 0.8 eV off. All those tests but the oxygen vacancies' had VASP's energies for the supercells, and not our DFT code's. The cells weren't relaxed again in our DFT code, which would usually change the energies only slightly. A capture's relaxation and emission peak are more sensitive to that."}, "notes": ["Charges from +1 to −1 were calculated, in a supercell of 48 atoms whose images lie 10.2 Å apart. There, at one mean-value k-point, away from Γ, VASP relaxed twelve defect structures with PBEsol, and then, with r²SCAN, the best at each charge that the defect held. A relaxation stops, often at its first step in the second functional, once it is predicted to gain under 4 meV more in the first or 8 meV in the second, and that gain is counted. One that runs out of steps may have up to 50 meV left. The size correction (after Kumagai and Oba) uses a static permittivity of 11 to 32 by axis. Of two sites it is on the one that is lowest at a charge of +1, by 0.01 eV in PBEsol. Its other charges were started only there, and on another site its levels may differ.", "No charge more positive than +1 was calculated, so this Sb was never pentavalent, and a level may be missing low in the gap. Only the nearest neighbours are listed, so longer bonds may be left out.", "The remaining notes are on the crystal's structure and ground state.", "The gap in r²SCAN is typically 20 to 30% too narrow, by our tests."], "caution": "Some of these results are doubtful; see the notes after them.", "structure": {"cell": {"a": 5.69, "b": 10.822, "c": 8.15, "beta": 90.79}, "sites": [["Ba", "4e", 0, 0.0126, 0.25], ["Sn", "8f", 0.0063, 0.3238, 0.5065], ["O", "4e", 0, 0.6283, 0.25], ["O", "8f", 0.1341, 0.1419, 0.5191]], "relaxed_in": "r²SCAN", "starting_structure": "a calculated one from the Open Quantum Materials Database"}, "values": {"host_band_gap_eV": 1.73, "stable_charges": [1, 0], "further_charges_may_be_stable": true, "transition_levels": [{"charges": "+1/0", "above_valence_band_eV": 1.24, "below_conduction_band_eV": 0.49}], "formation_energy_with_fermi_level_at_valence_band_top_eV": {"+1": -0.14, "0": 1.09}, "formation_energy_with_fermi_level_in_mid_gap_eV": 0.72, "growth_for_these_energies": {"favours_the_defect": "most", "chemical_potentials_from_elements_at_0_K_eV": {"Sb": -0.04, "Sn": 0.0}, "in_equilibrium_with": ["the phases into which the crystal would decompose, in its place", "elemental Sn", "solid SnSb (structure by analogy)"]}, "unpaired_electrons": {"+1": 0, "0": 1}, "capture_of_a_carrier": {"charge_before": 0, "captures": "hole", "zero_phonon_line_eV": 1.24, "relaxation_energy_eV": 0.38, "mean_phonon_energy_meV": 44, "huang_rhys_factor": 8.7, "classical_barrier_to_nonradiative_capture_eV": 0.48, "emission_peak_if_radiative_eV": 0.85, "emission_width_at_300_K_eV": 0.37}}, "ground_state": {"method": "r²SCAN", "program": "our DFT code", "energy_above_hull_meV_per_atom": 83, "magnetic_order": "none"}, "notes_on_the_results": {"notes": ["Aligned by the mean electrostatic potential, HSE06's valence-band top lies 0.21 eV below r²SCAN's, and its conduction-band bottom 0.16 eV above r²SCAN's, whose gap is 1.36 eV with the supercell's settings. These values leave out spin–orbit coupling, which hardly changes the ground state's gap. Unless it is said below, a deep level stays put while those edges move, so its depth changes by that edge's shift.", "The formation energies and levels are from single points in our DFT code with r²SCAN, at the same k-point, on the structures that VASP relaxed: the perfect cell's and the defect's at charges of +1, 0 and −1, and also as the trapped electron distorts it. The elements' energies are our DFT code's too, as the chemical potentials are. The structures, the spins, the orbitals that decide which states count and the relaxation that follows a capture are VASP's. So are r²SCAN's own gap and band edges above.", "No negative state was found to be stable in the gap (though the crossing (0/−1) lies only 0.05 eV inside the conduction band).", "At a charge of +1, it has 3 O at 1.96 to 1.99 Å, where Sn had 3 O at 2.05 to 2.10 Å. At a charge of 0, with one unpaired electron and 52% of the atoms' spin on one Sb and four Sn, it has 3 O at 1.98 to 2.03 Å, where Sn had 3 O at 2.05 to 2.10 Å.", "These energies put the crystal 83 meV per atom above its competing phases of other formulas, so it is taken as level with them, which narrows the chemical potentials' range or fixes them.", "At a charge of 0 the defect can capture a hole from the valence-band top, which frees 1.24 eV. The atoms then move, by 2.9 amu^½ Å in mass-weighted distance, and give 0.38 eV to phonons, so the emission peaks at 0.85 eV. Of that relaxation, 0.18 eV is the correction for the cell's size, mostly for the ions' polarisation beyond it. The motion and its forces are only those within the cell. By the forces that set off that motion, the phonons' mean energy is 44 meV, and so the Huang–Rhys factor is 8.7. That makes the band 0.31 eV wide at half its height in the cold, and 0.37 eV at 300 K. The two states' parabolas cross 0.48 eV up, which is the classical barrier to capture without light. Any error in HSE06's gap passes into these energies. Stiff modes rule the phonons' mean energy, so the Huang–Rhys factor is a lower bound. In our tests in GaN, this method's emission peaks were 0.15 to 0.9 eV too low.", "These numbers aren't settled, and are only for information. With the Fermi level at the valence-band top, the formation energy came out at 2.87 eV at a charge of −1.", "O₂ is taken as no richer than at 1000 K and 1 bar, and all else is at 0 K. With the Fermi level less than 0.14 eV above the valence-band top its energy is below zero, so it would form until it had pushed the Fermi level back. No growth is in equilibrium with so unstable a crystal. Its own atoms' chemical potentials are on average 0.08 eV higher than those that are used, and one element's may be many times that, which would shift the formation energies, but not the levels.", "The remaining notes are on the crystal's structure and ground state.", "The crystal's relaxation began in space group P-1 with 12 atoms in the primitive cell, and ended within 0.03 Å of the higher symmetry of space group C2/c."]}, "run_times": {"this_property": ["Our DFT code, r²SCAN single point (12 atoms, 48 k-points): 12 s on 4 vCPUs (AMD EPYC).", "Our DFT code, r²SCAN single point (12 atoms, 168 k-points): 12 s on 16 vCPUs (AMD EPYC).", "Our DFT code, HSE06 single point with band energies (12 atoms, 75 k-points, bands at 6 k-points): 6.8 min on 16 vCPUs (AMD EPYC).", "Our DFT code, r²SCAN single point with band energies (12 atoms, 80 k-points, bands at 4 k-points): 19 s on 4 vCPUs (AMD EPYC).", "Our DFT code, r²SCAN DFPT Γ-point phonons, permittivity and Born charges with their ground state (12 atoms, 75 k-points, further k-points of its own for the field's response): 69 s on 16 vCPUs (AMD EPYC).", "Our DFT code, r²SCAN DFPT Γ-point phonons with their ground state (12 atoms, 252 k-points): 1.8 min on 16 vCPUs (AMD EPYC).", "pydefect, finite-size charge corrections, 17 runs: 2 to 3 s each on 4 vCPUs (AMD EPYC), summing to 36 s.", "Our DFT code, r²SCAN single point, 5 runs (48 atoms, 1 k-point): from 20 s (charged cell) to 43 s (spin-polarised) on 4 vCPUs (Intel Xeon), summing to 2.4 min.", "Our DFT code, r²SCAN single point with band energies (12 atoms, 80 k-points, bands at 14 k-points): 21 s on 4 vCPUs (Intel Xeon).", "Its runs, timed or not, include those on the perfect crystal, and any on an element, but not those behind its hull of competing phases."]}}